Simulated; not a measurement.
{"formula": "Ba3CaNb2O9", "space_group": "P-3m1", "property": "surface energy and band edges", "of": {"face": "(0 1 -1 2)", "termination": "half a plane of O, with BaNb at 0.53 Å beneath it as cut"}, "method": {"name": "r²SCAN on a slab, with HSE06 for the band edges that are marked so", "program": "dft", "known_error": "In our tests on ten faces, ionisation energies were on average 0.4 eV off in HSE06 and 0.8 in r²SCAN, and up to 1.1 and 1.7 too low (MgO), and seven faces' affinities 0.3 and 0.4 eV off on average, and up to 0.9 and 1.2; the surface energy is untested."}, "notes": ["The cut leaves half of one plane on each side, and a face that ends in a whole plane can have very different values.", "The cut breaks 24.2 Ba–O (2.92 to 3.08 Å), 5.4 Nb–O (2.11 Å) and 2.7 Ca–O (2.27 Å) bonds per nm², for the two new faces together.", "The slab is bare and stoichiometric. A learned potential (PET-OMat) chose its cut and starting positions, from which r²SCAN relaxed it, with its middle held. A reconstruction may have been missed.", "The remaining notes are on the crystal's structure and ground state.", "In a wide-gap oxide of Ti, V, Nb, Ta, Mo or W, the gap in r²SCAN is typically 0 to 15% below the measured edge of absorption, by our tests."], "caution": "Some of these results are doubtful; see the notes after them.", "structure": {"cell": {"a": 5.913, "c": 7.303}, "sites": [["Ba", "1a", 0, 0, 0], ["Ba", "2d", "1/3", "2/3", 0.3271], ["Ca", "1b", 0, 0, 0.5], ["Nb", "2d", "1/3", "2/3", 0.8295], ["O", "3e", 0.5, 0, 0], ["O", "6i", 0.177, 0.823, 0.6867]], "relaxed_in": "r²SCAN", "starting_structure": "a calculated one from the Materials Project", "slab": {"atoms": 90, "thickness_A": 17.8, "surface_cell": {"a": 5.91, "b": 12.58, "gamma": 90.0}}}, "values": {"surface_energy_J_per_m2": 0.84, "ionisation_energy_eV": 5.54, "electron_affinity_eV": 2.23, "ionisation_energy_hse06_eV": 6.24, "electron_affinity_hse06_eV": 1.94, "gap_at_face_eV": 3.32, "tensile_surface_stress_averaged_over_directions_N_per_m": 0.1, "outer_atoms_move_out_from_slab_middle_A": {"O": 0.31}}, "ground_state": {"method": "r²SCAN", "program": "dft", "energy_above_hull_meV_per_atom": 0, "magnetic_order": "none"}, "notes_on_the_results": {"notes": ["Relaxing moves O atoms by up to 1.3 Å, so the values are of a face that has rearranged, and may no longer end as it was cut."]}, "run_times": {"this_property": ["The learned potential PET-OMat, first guess at the structure, which DFT may not use (15 atoms): 8 s on 4 vCPUs (Intel Xeon).", "The learned potential PET-OMat, screening and relaxations of candidate slabs, 3 runs (at most 128 atoms): from 2.5 min (1 face) to 15 min (12 faces) on 16 vCPUs, summing to 21 min.", "r²SCAN relaxation in a fixed cell (60 atoms, 6 k-points, cell with vacuum, 7 steps): 2.1 min on 4 vCPUs (Intel Xeon 6975P-C).", "r²SCAN relaxation in a fixed cell, 5 runs (6 k-points, cell with vacuum): from 20 s (60 atoms, 8 steps) to 79 s (90 atoms, 9 steps) on 16 vCPUs, summing to 4.5 min.", "r²SCAN single point, 5 runs: from 9 s (15 atoms, 72 k-points) to 67 s (60 atoms, 3 k-points, cell with vacuum) on 4 vCPUs, summing to 3.4 min.", "r²SCAN single point, 7 runs (cell with vacuum): from 15 s (60 atoms, 8 k-points) to 68 s (90 atoms, 8 k-points) on 16 vCPUs, summing to 3.6 min.", "r²SCAN single point with band energies, 3 runs (90 atoms, cell with vacuum): from 74 s to 1.8 min (both of those: 8 k-points, bands at 18 k-points) on 16 vCPUs, summing to 4.3 min.", "r²SCAN single point with band energies (15 atoms, 36 k-points, bands at 1 k-point): 5 s on 4 vCPUs (AMD EPYC).", "HSE06 single point with band energies (15 atoms, 36 k-points, bands at 1 k-point): 15 s on 16 vCPUs (Intel Xeon).", "HSE06 single point, 3 runs (60 atoms, cell with vacuum): from 57 s (3 k-points) to 1.8 min (6 k-points) on 16 vCPUs (AMD EPYC), summing to 3.9 min.", "Together these used 10 vCPU-hours.", "These runs were for 3 cuts of its faces together."]}}